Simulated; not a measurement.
{"formula": "Ti4Cu2O", "space_group": "Fd-3m", "property": "optical response and colour of a metal", "method": {"name": "r²SCAN", "program": "dft", "known_error": "In our tests on 21 metals, its reflectance near 633 nm missed the measured one by 4 percentage points in the median, but by 19 to 28 in copper, TiN and AuAl₂, and in an earlier test by 38 in VN."}, "notes": ["The spectrum is that of independent particles, without local fields or spin–orbit coupling. The free electrons' damping isn't calculated, but taken as 0.1 eV. The transitions between bands are smeared by 0.1 eV, and their lifetimes, which would smooth peaks and dips, are left out.", "A reflectance is a flat surface's at normal incidence, and the colour is that of its mirror reflection in daylight. They and ε are means over polarisations. The film is free-standing and has that mean ε, and the sunlight is AM1.5G. The sphere is far smaller than the wavelength, and a value for a range is a mean over photon energy.", "r²SCAN puts the filled d bands of Cu too high, so any transitions from them begin too low, in a true metal by some tenths of an eV. These are the figures of the magnetic order that is given, and can change much with that order. The plasma energy and colour can be far off if the moments are false.", "The lowest plasmon is taken as the first energy at which ε₁ rises through zero with an ε₂ under 2, or under 5 if that zero is sharp. The strongest peak of energy loss can lie far higher. Over 8 eV ε₁ often grazes zero, so the plasmon can be many eV wide, and another zero could have counted. Its energy hasn't been tested against measurement.", "The remaining notes are on the crystal's structure and ground state.", "r²SCAN can give a metal moments that are too large, or that the real one lacks, and can choose the wrong order."], "caution": "The crystal's structure or ground state is in some doubt; see the notes after the results.", "values": {"unscreened_plasma_energy_of_free_electrons_eV": 1.87, "lowest_plasmon_eV": 15.5, "interband_onset_eV": null, "reflectance_percent": {"450 nm": 54, "550 nm": 51, "633 nm": 51, "650 nm": 51}, "permittivity_at_633_nm": {"ε1": 4.5, "ε2": 20}, "interband_ε2": {"0.5 eV": 48, "0.75 eV": 38, "1 eV": 30, "1.25 eV": 30, "1.5 eV": 28, "2 eV": 20, "3 eV": 17, "5 eV": 8.2}, "colour_CIELAB": {"L*": 77, "a*": 0, "b*": -2, "C*": 2}, "sunlight_absorbed_by_an_opaque_piece_percent": 45, "daylight_through_a_10_nm_film_percent": 22, "absorption_of_a_small_sphere_in_water_um2_per_um3": {"400 to 700 nm": 13, "700 to 1350 nm": 4.6}, "mean_interband_ε2_from_800_to_2500_nm": 34}, "structure": {"origin_choice": 2, "cell": {"a": 11.391}, "sites": [["Ti", "16c", 0, 0, 0], ["Ti", "48f", 0.4417, 0.125, 0.125], ["Cu", "32e", 0.2089, 0.2089, 0.2089], ["O", "16d", 0.5, 0.5, 0.5]], "relaxed_in": "r²SCAN", "starting_structure": "a measured one from the Crystallography Open Database"}, "ground_state": {"method": "r²SCAN", "program": "dft", "energy_above_hull_meV_per_atom": 0, "magnetic_order": "ferromagnetic", "kind_of_order_is_decided_in_this_method": false}, "notes_on_the_results": {"notes": ["The mean ε₁ first rises through zero at 0.40 eV, but with an ε₂ of 61 that is too damped to count as a plasmon. The lowest zero that is sharp, or has little loss, is the plasmon at 15.50 eV.", "The mean ε₂ of the transitions between bands is already over 1 at 0.3 eV, the lowest energy that is looked at, so no onset is given. A clear window, in which it stays under 1 just above the plasmon, is looked for only where the plasmon lies under 5 eV.", "The absorption of a small sphere of it in water has no strong, clear peak between 0.5 and 5 eV, but rises to 58 μm² per μm³ by 5 eV. The sphere's plasmon needs ε₁ near −3.5 and a small ε₂.", "The remaining notes are on the crystal's structure and ground state.", "The magnetic order is undecided, since the lowest states are too close to rank with confidence."]}, "run_times": {"this_property": ["r²SCAN single point with independent-particle optics (28 atoms, 6×6×6 k-mesh, 196 empty bands, spin-polarised): 29 min on 16 vCPUs (AMD EPYC)."]}}